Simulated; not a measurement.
{"formula": "K2Na2OsO6", "space_group": "C2/m", "property": "band gap", "method": {"name": "HSE06, without phonons or spin–orbit coupling, but for the values that name the coupling", "program": "dft", "known_error": "In our tests on 13 compounds of Ru, Rh or Os without moments, to which it gave under 2.3 eV, HSE06's gap was always wider than the measured one, by 0.35 eV on average."}, "notes": ["The change that spin–orbit coupling makes to the gap is from HSE06 made self-consistent with it.", "Coordinates of k are in the reciprocal axes of the conventional cell."], "values": {"band_gap_eV": 2.52, "gap_type": "direct", "valence_top_at": "zone-boundary point k = (0, 1, 0)", "conduction_bottom_at": "zone-boundary point k = (0, 1, 0)", "least_direct_gap_eV": 2.52, "band_gap_with_spin_orbit_eV": 2.45, "least_direct_gap_with_spin_orbit_eV": 2.45}, "structure": {"cell": {"a": 5.875, "b": 9.528, "c": 6.311, "beta": 109.73}, "sites": [["K", "4g", 0, 0.1836, 0], ["Na", "4h", 0, 0.3409, 0.5], ["Os", "2c", 0, 0, 0.5], ["O", "4i", 0.1953, 0, 0.3215], ["O", "8j", 0.1936, 0.138, 0.6801]], "relaxed_in": "r²SCAN", "starting_structure": "a calculated one from the Alexandria database"}, "ground_state": {"method": "r²SCAN", "program": "dft", "energy_above_hull_meV_per_atom": 24, "band_gap_eV": 1.61, "band_gap_with_spin_orbit_eV": 1.54, "magnetic_order": "none"}, "run_times": {"this_property": ["HSE06 single point with band energies, 2 runs (11 atoms): 11 s (3×3×3 k-mesh, bands at 1 k-point) and 29 s (63 k-points, bands at 5 k-points) on 16 vCPUs (Intel Xeon).", "HSE06+SOC single point with band energies (11 atoms, 3×3×3 k-mesh, bands at 1 k-point): 77 s on 16 vCPUs (Intel Xeon).", "Together these used 31 vCPU-minutes."]}}